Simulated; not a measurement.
{"formula": "Ag5Ga4", "space_group": "I4/mmm", "property": "plasma frequency and Fermi velocity", "method": {"name": "r²SCAN", "program": "The DFT code and BoltzTraP2 26.3.1", "known_error": "In our tests on 28 metals, its plasma frequencies missed the measured ones by 13% in the median and were mostly too high, most of all in the magnets Fe and FeSn, at 1.7 and 2.6 times the measured."}, "notes": ["BoltzTraP2 interpolated the bands from 2280 irreducible k-points. The sums over the Fermi surface are at 300 K, without spin–orbit coupling. The plasma frequency is Drude's, unscreened. All electrons are taken to have one mean free path λ, which isn't calculated. Correlations that make electrons heavier are left out."], "values": {"plasma_frequency_eV": 7.57, "rms_fermi_velocity_1e5_m_per_s": 11.2, "resistivity_times_mean_free_path_1e-16_ohm_m2": 10.0, "lowest_plasma_frequency_eV": 7.18, "highest_plasma_frequency_eV": 8.29, "resistivity_times_mean_free_path_along_best_axis_1e-16_ohm_m2": 8.7, "resistivity_times_mean_free_path_along_worst_axis_1e-16_ohm_m2": 10.8}, "structure": {"cell": {"a": 10.14, "c": 3.038}, "sites": [["Ag", "2a", 0, 0, 0], ["Ag", "8h", 0.3343, 0.3343, 0], ["Ga", "8i", 0.3313, 0, 0]], "relaxed_in": "r²SCAN", "starting_structure": "a calculated one from the Alexandria database"}, "ground_state": {"method": "r²SCAN", "program": "dft", "energy_above_hull_meV_per_atom": 101, "magnetic_order": "none"}, "notes_on_the_results": {"notes": ["The plasma frequency is 7.18 eV in the ab plane and 8.29 along c, with a root mean square of 7.57. On their own k-mesh, these sums have 0.31 states per eV and atom at the Fermi level.", "The resistivity times λ is 10.8 × 10⁻¹⁶ Ω m² in the ab plane and 8.70 along c, with a harmonic mean of 10.0.", "The remaining notes are on the crystal's structure and ground state.", "Another structure of this formula, one from Alexandria in space group C2/m, lies 39 meV per atom below the crystal."]}, "run_times": {"this_property": ["r²SCAN single point with band energies (9 atoms, 375 k-points, bands at 78 k-points): 39 s on 4 vCPUs (Intel Xeon).", "r²SCAN single point with band energies, 9 runs (9 atoms, 375 k-points): from 9 s (bands at 345 k-points) to 39 s (bands at 1,140 k-points) on 16 vCPUs (Intel Xeon), summing to 3.5 min.", "BoltzTraP2, band interpolation and Boltzmann transport, 5 runs (9 atoms, 6 bands): from 10 s (78 irreducible k-points) to 42 s (2,280 irreducible k-points) on 4 vCPUs (AMD EPYC), summing to 86 s.", "Together these used 64 vCPU-minutes."]}}